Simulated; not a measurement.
{"formula": "Mn2O3F", "space_group": "Amm2", "property": "magnetic ground state among collinear orders", "method": {"name": "r²SCAN+U (U = 1.7 eV on Mn)", "program": "dft", "known_error": "On oxides and halides with a U in our tests, it told rightly whether a magnet has a net moment or is an antiferromagnet in 158 of 184, missed measured ordered moments by 0.3 μB on average, and gave an order to 10 of 11 that really have none. Its competing phases and elements may have used one too. Put on one zero, their energies agreed within 0.13 meV per atom in nine of ten, but about one magnetic run in fifty ended in another state."}, "notes": ["The moments are spins alone, and a site's is that within a sphere whose radius is about 0.4 of its atom's shortest bond.", "A label such as Mn1 counts that element's sites, in the structure's order.", "In our tests on oxides, the gap in r²SCAN with a U missed measured ones by 0.5 eV on average, and was about as often too wide as too narrow."], "caution": "Some of these results are doubtful; see the notes after them.", "values": {"magnetic_order": "antiferromagnetic", "kind_of_order_is_decided_in_this_method": true, "net_moment_μB_per_formula_unit": 0.0, "site_moments_μB": {"Mn1": [3.23, -3.23], "Mn2": [2.69, -2.69], "O1": [0.06, -0.06]}, "list_of_orders": [{"order": "the ground state's order (spins opposed in none of the Mn1–Mn1 pairs at 2.90 Å, all of the Mn1–Mn2 pairs at 3.43 Å, none at 3.95 Å and all of the Mn1–Mn1 pairs at 4.66 Å)", "energy_meV_per_magnetic_atom": -26}, {"order": "spins opposed in none of the Mn1–Mn1 pairs at 2.90 Å, half of the Mn1–Mn2 pairs at 3.43 Å, all at 3.95 Å and half of the Mn1–Mn1 pairs at 4.66 Å", "energy_meV_per_magnetic_atom": -9.1}, {"order": "parallel spins", "energy_meV_per_magnetic_atom": 0}, {"order": "spins opposed in all of the Mn1–Mn1 pairs at 2.90 Å, half of the Mn1–Mn2 pairs at 3.43 Å, half at 3.95 Å and all of the Mn1–Mn1 pairs at 4.66 Å", "energy_meV_per_magnetic_atom": 17.8}]}, "structure": {"cell": {"a": 2.887, "b": 6.184, "c": 6.99}, "sites": [["Mn", "2a", 0, 0, 0], ["Mn", "2b", 0.5, 0, 0.4695], ["O", "2a", 0, 0, 0.3043], ["O", "4e", 0.5, 0.1989, 0.9854], ["F", "2a", 0, 0, 0.6619]], "relaxed_in": "r²SCAN+U (U = 1.7 eV on Mn)", "starting_structure": "a calculated one from the Materials Project"}, "ground_state": {"method": "r²SCAN+U", "program": "dft", "energy_above_hull_meV_per_atom": 34}, "notes_on_the_results": {"notes": ["By their coarse meshes of k-points, the list's energies can be several meV off.", "Spins are parallel out to 2.89 Å, and opposed in all of the Mn1–Mn2 pairs at 3.42 Å and in none at 3.59 Å. The spins form alternating (010) layers, 3.1 Å apart.", "This is the lowest state found from 11 collinear starts. The list's distances and energies, per Mn, are from rougher runs with fewer k-points, on the structure relaxed from parallel spins. With the two compared states relaxed and with the full k-points, this state lies 30 meV per Mn below parallel spins. The list leaves out further states, from +18.2 up.", "The electrons with a U may settle in several states, and this is the lowest that a search found in this cell."]}}